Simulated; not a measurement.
{"material": "amorphous SiO₂/largely crystalline HfO₂ with an oxide layer of 75% Ta and 25% Dy", "family": "dipole layers between amorphous silica and largely crystalline hafnia", "design": {"dopant": "Dy", "codopant": "Ta", "share": 75}, "added_cations_1e14_per_cm2": {"Dy": 1.81, "Ta": 5.44}, "method": "Learned potentials made this structure. NEP89 quenched the two films, and PET-MAD relaxed them, and then, with every mass set to 25 u, melted the middle of the stack at 5000 K, held it at 3200 K for 4.5 ps, cooled it to 1400 K in 9 ps and then to 100 K, and relaxed it. r²SCAN in our DFT code at 500 eV (PAW, Γ point, dipole correction) then relaxed it for up to 12 steps, towards 0.12 eV/Å. Atoms tagged 0 stayed where the potentials put them, and those tagged 2 moved as one body. The undoped stacks' and crystalline oxides' values were calculated beforehand in our DFT code, with the same PAW files. A threshold shift is the vacuum step of a blank, which is the same stack with a layer of HfO₂, less this stack's. The learned potential is poor for open 4f shells, so it melted Y in place of Dy, and only the DFT relaxation tells the two apart. There Dy is trivalent, with its 4f electrons held in the core, so their levels are left out of the gap.", "check_against_measurements": "This method missed its check: for six elements, differences between mean shifts were 0.32 V off, where 0.25 was allowed and predicting no change gives 0.44. That supports a large change's direction, and not its size. The other quantities are unchecked. Measured with Dy alone, in other stacks: about −0.25 V from a 1 nm cap, of which an unknown share reached the interface (Van Elshocht et al., Journal of Vacuum Science and Technology B 27, 209, 2009).", "limits": "There is no silicon channel, gate metal or fixed charge, and the layer was put at the interface by hand. The potentials have no explicit long-range electrostatics. PET-MAD's energies favour large dipoles more than r²SCAN's do, so it probably exaggerates differences between layers. The slab's free faces can set its gap. The melt's height is fixed by an assumed volume for each oxide, which the added thickness mostly repeats.", "note": "This is one small glass. Its step scatters from glass to glass by 0.6 to 1.2 V, depending on the layer, so only the mean of many is a prediction. A state's shares are as our DFT code divides it among the atoms, and another division would give other shares.", "caution": "Some of these results are doubtful; see the notes after them.", "zero_of_the_shifts": "The blank only adds HfO₂ to HfO₂, which should shift nothing, yet its vacuum step lies 0.26 ± 0.05 V from that of the stack with no layer, for an unknown cause. So the zero of these shifts is unsure by about that much, and those from the blank were mostly more negative than the measured ones. This layer's mean shift is negative from the blank and positive from the stack with no layer, so the calculation doesn't show which way it moves a threshold.", "threshold_shift_of_all_cells_V": {"mean": -0.129, "standard_error": 0.079, "cells": 127, "mean_from_the_stack_with_no_layer": 0.136}, "r2SCAN": {"vacuum_step_hafnia_less_silica_eV": -1.605, "slab_gap_eV": 3.418, "highest_filled_state_shares": {"Si": 0.0, "O": 0.96, "Hf": 0.04, "Ta": 0.0, "Dy": 0.0}, "lowest_empty_state_shares": {"Si": 0.0, "O": 0.39, "Hf": 0.07, "Ta": 0.5, "Dy": 0.04}, "threshold_shift_V": 0.061, "largest_force_left_eV_per_angstrom": 0.085, "dopants": {"Dy": {"effective_coordination_number": 5.37, "oxygen_bond_angstrom": 2.311, "share_of_its_oxygens_on_Si": 0.0, "share_of_its_oxygens_on_Hf": 0.91}, "Ta": {"effective_coordination_number": 5.03, "oxygen_bond_angstrom": 1.94, "share_of_its_oxygens_on_Si": 0.24, "share_of_its_oxygens_on_Hf": 0.72}}, "Si_O_Si_bridges": 42, "oxygens_on_one_Si": 12, "O_O_bonds": 0}, "structure_from_the_learned_potentials": {"cell_angstrom": [10.5, 10.5, 30.0], "elements": "Si O Si Si Si O O O O Si O O Si O O O O O Si O O Si O O Si Si O Si O Si O O O O Si O O Si O Si O O O Si Si O Si Si Si O Si O O O Si O O O O O O O O Si O O O O O Si O O Hf O Hf O O O O O O Hf O O O Hf Hf O Hf O O Hf Hf Hf O O Hf O Hf O O Hf Hf Hf O Hf O O O Hf O O Hf Hf Hf O O O O O O Hf O O Hf O O O O O O O O O O Hf O O Hf Hf O O O O Ta O O O O O O O O O Ta O Ta O O Ta O O O O Dy Dy O Ta O Ta", "tags": "00001001110001000001110011011001110110111000011011000011100110111100100022121212221221212222211121112112212222112212212112211122222111111211111111111111111111111111111111", "positions_angstrom": [[8.664, 9.329, 6.442], [10.185, 8.838, 6.381], [7.684, 6.596, 6.295], [7.259, 2.282, 8.72], [7.814, 7.593, 11.972], [2.057, 10.131, 6.363], [5.978, 1.662, 7.927], [0.61, 6.112, 12.879], [4.155, 7.447, 12.328], [2.87, 2.418, 9.255], [9.453, 3.037, 5.448], [3.985, 9.291, 7.838], [4.941, 5.082, 6.468], [10.075, 10.144, 9.961], [10.035, 4.465, 7.697], [1.264, 8.725, 8.426], [8.048, 9.364, 7.962], [1.68, 3.224, 8.494], [7.469, 8.053, 8.761], [4.047, 0.541, 12.441], [3.633, 7.337, 9.769], [3.406, 0.201, 10.964], [6.226, 5.941, 5.952], [8.746, 0.332, 5.831], [5.321, 4.441, 9.412], [4.006, 6.444, 11.084], [8.416, 2.32, 7.605], [9.184, 0.849, 10.584], [4.18, 3.313, 9.478], [5.539, 1.998, 6.381], [4.389, 0.881, 6.111], [7.069, 0.069, 14.169], [0.535, 7.776, 10.77], [7.812, 1.252, 9.819], [3.386, 0.126, 7.152], [2.751, 1.702, 10.7], [0.38, 4.696, 10.162], [2.026, 5.938, 6.315], [8.624, 0.458, 12.043], [6.291, 9.146, 13.978], [6.78, 3.707, 9.345], [6.88, 1.986, 5.458], [7.811, 8.13, 5.693], [4.512, 8.522, 9.139], [0.859, 4.606, 8.611], [3.561, 3.457, 13.166], [10.304, 3.618, 11.234], [1.22, 8.806, 6.805], [0.316, 7.642, 12.38], [5.276, 5.485, 10.653], [9.922, 4.499, 6.068], [8.8, 5.603, 5.672], [1.813, 5.718, 7.916], [5.887, 7.891, 8.62], [8.061, 1.106, 13.422], [0.844, 3.438, 12.532], [6.68, 8.627, 12.487], [4.932, 5.23, 8.071], [3.539, 5.602, 5.849], [2.089, 9.782, 10.78], [10.165, 2.149, 10.578], [0.9, 5.006, 5.552], [4.57, 9.816, 10.208], [0.864, 9.13, 9.948], [7.877, 7.834, 10.332], [9.258, 8.001, 12.618], [4.967, 3.49, 6.157], [1.839, 7.519, 6.062], [7.136, 5.336, 17.299], [8.409, 1.913, 6.034], [7.998, 6.759, 7.909], [3.024, 1.074, 8.396], [6.286, 5.285, 23.026], [7.398, 3.535, 22.736], [10.258, 10.227, 20.461], [10.119, 0.033, 22.538], [4.871, 8.276, 17.27], [7.729, 1.786, 24.55], [9.054, 5.558, 19.126], [4.92, 1.783, 24.502], [10.118, 3.528, 22.534], [3.622, 0.032, 24.125], [7.779, 8.57, 17.491], [2.15, 0.032, 22.733], [7.4, 0.038, 22.736], [3.174, 8.186, 13.921], [1.034, 1.782, 23.015], [5.789, 3.717, 18.879], [1.036, 8.783, 23.018], [2.478, 8.784, 24.548], [2.477, 1.785, 24.541], [8.874, 3.533, 24.123], [1.036, 5.281, 23.016], [3.111, 8.946, 17.708], [0.417, 2.322, 16.452], [2.121, 1.397, 14.402], [6.287, 8.787, 23.024], [6.098, 8.888, 20.913], [10.325, 3.453, 20.328], [2.201, 7.264, 18.308], [4.87, 0.036, 22.542], [4.71, 7.147, 20.43], [2.337, 5.999, 16.478], [8.873, 0.035, 24.125], [7.731, 5.284, 24.552], [0.457, 2.572, 14.454], [10.172, 1.784, 24.494], [4.92, 5.284, 24.501], [2.148, 7.033, 22.734], [6.284, 1.786, 23.025], [6.363, 7.023, 19.142], [0.759, 5.156, 20.851], [3.623, 7.032, 24.126], [3.62, 3.533, 24.125], [7.418, 9.146, 19.322], [10.117, 7.032, 22.534], [4.92, 8.782, 24.498], [1.373, 8.566, 13.197], [2.477, 5.282, 24.547], [2.529, 8.073, 15.927], [4.85, 2.251, 15.401], [8.876, 7.033, 24.126], [7.73, 8.789, 24.552], [8.393, 0.456, 19.777], [4.506, 3.617, 20.483], [3.707, 5.452, 20.231], [4.869, 7.033, 22.541], [10.172, 5.281, 24.491], [4.869, 3.533, 22.543], [2.149, 3.534, 22.73], [10.172, 8.778, 24.494], [9.249, 4.146, 14.702], [3.832, 8.966, 19.749], [9.154, 8.504, 19.975], [8.032, 3.565, 20.183], [6.502, 7.341, 16.786], [6.138, 5.338, 20.938], [7.398, 7.036, 22.742], [4.76, 0.263, 20.399], [5.653, 3.783, 16.464], [0.507, 1.675, 20.939], [2.768, 0.524, 17.562], [6.129, 1.894, 20.862], [6.096, 0.358, 18.872], [2.102, 4.947, 13.194], [1.573, 4.271, 14.963], [7.261, 2.565, 17.291], [3.605, 1.857, 20.242], [0.562, 5.517, 17.199], [7.254, 2.535, 13.234], [0.434, 0.028, 18.61], [4.716, 9.406, 14.323], [7.511, 6.095, 12.6], [1.047, 8.783, 20.896], [1.243, 1.58, 17.974], [8.93, 4.062, 11.889], [7.221, 5.198, 19.31], [6.754, 7.944, 14.968], [9.48, 2.526, 18.625], [3.828, 1.814, 13.877], [2.832, 5.406, 11.475], [9.413, 1.402, 14.248], [6.48, 4.587, 14.847], [2.996, 6.199, 14.366], [9.46, 4.158, 17.004], [0.39, 6.941, 19.694], [4.076, 5.002, 16.8], [7.832, 4.385, 13.476], [1.46, 3.12, 18.98], [7.43, 2.014, 19.109]]}, "structure_after_r2SCAN": {"cell_angstrom": [10.5, 10.5, 30.0], "elements": "Si O Si Si Si O O O O Si O O Si O O O O O Si O O Si O O Si Si O Si O Si O O O O Si O O Si O Si O O O Si Si O Si Si Si O Si O O O Si O O O O O O O O Si O O O O O Si O O Hf O Hf O O O O O O Hf O O O Hf Hf O Hf O O Hf Hf Hf O O Hf O Hf O O Hf Hf Hf O Hf O O O Hf O O Hf Hf Hf O O O O O O Hf O O Hf O O O O O O O O O O Hf O O Hf Hf O O O O Ta O O O O O O O O O Ta O Ta O O Ta O O O O Dy Dy O Ta O Ta", "tags": "00001001110001000001110011011001110110111000011011000011100110111100100022121212221221212222211121112112212222112212212112211122222111111211111111111111111111111111111111", "positions_angstrom": [[8.664, 9.329, 6.442], [10.185, 8.838, 6.381], [7.684, 6.596, 6.295], [7.259, 2.282, 8.72], [7.783, 7.553, 11.951], [2.057, 10.131, 6.363], [5.978, 1.662, 7.927], [0.579, 6.078, 12.838], [4.122, 7.434, 12.299], [2.87, 2.417, 9.253], [9.453, 3.037, 5.448], [3.985, 9.291, 7.838], [4.941, 5.082, 6.468], [10.035, 10.118, 9.924], [10.035, 4.465, 7.697], [1.264, 8.725, 8.426], [8.048, 9.364, 7.962], [1.68, 3.224, 8.494], [7.469, 8.053, 8.761], [3.964, 0.463, 12.449], [3.621, 7.329, 9.746], [3.36, 0.179, 10.951], [6.226, 5.941, 5.952], [8.746, 0.332, 5.831], [5.318, 4.438, 9.408], [3.983, 6.43, 11.058], [8.416, 2.32, 7.605], [9.164, 0.825, 10.563], [4.18, 3.308, 9.488], [5.539, 1.998, 6.381], [4.389, 0.881, 6.111], [7.039, 0.011, 14.132], [0.49, 7.757, 10.75], [7.789, 1.244, 9.818], [3.386, 0.126, 7.152], [2.74, 1.694, 10.697], [0.362, 4.677, 10.156], [2.026, 5.938, 6.315], [8.616, 0.42, 12.02], [6.26, 9.091, 13.936], [6.779, 3.708, 9.339], [6.88, 1.986, 5.458], [7.811, 8.13, 5.693], [4.512, 8.522, 9.139], [0.859, 4.606, 8.611], [3.516, 3.416, 13.17], [10.277, 3.585, 11.206], [1.22, 8.806, 6.805], [0.272, 7.612, 12.359], [5.266, 5.482, 10.649], [9.922, 4.499, 6.068], [8.8, 5.603, 5.672], [1.813, 5.718, 7.916], [5.887, 7.891, 8.62], [8.02, 1.058, 13.387], [0.822, 3.403, 12.492], [6.637, 8.59, 12.436], [4.932, 5.23, 8.071], [3.539, 5.602, 5.849], [2.036, 9.779, 10.768], [10.155, 2.117, 10.543], [0.9, 5.006, 5.552], [4.54, 9.805, 10.213], [0.825, 9.113, 9.934], [7.878, 7.809, 10.322], [9.216, 7.957, 12.622], [4.967, 3.49, 6.157], [1.839, 7.519, 6.062], [7.146, 5.247, 17.211], [8.409, 1.913, 6.034], [7.998, 6.759, 7.909], [3.024, 1.074, 8.396], [6.293, 5.218, 22.922], [7.405, 3.468, 22.632], [10.245, 10.148, 20.356], [10.126, -0.034, 22.434], [4.843, 8.203, 17.161], [7.736, 1.719, 24.446], [9.044, 5.457, 19.058], [4.927, 1.716, 24.398], [10.125, 3.461, 22.43], [3.629, -0.035, 24.021], [7.762, 8.463, 17.393], [2.157, -0.035, 22.629], [7.407, -0.03, 22.632], [3.131, 8.164, 13.881], [1.042, 1.715, 22.911], [5.777, 3.645, 18.779], [1.043, 8.715, 22.914], [2.485, 8.716, 24.444], [2.484, 1.718, 24.437], [8.881, 3.465, 24.019], [1.043, 5.214, 22.912], [3.099, 8.9, 17.623], [0.377, 2.303, 16.387], [2.064, 1.357, 14.369], [6.294, 8.72, 22.92], [6.102, 8.803, 20.809], [10.311, 3.397, 20.237], [2.227, 7.198, 18.248], [4.877, -0.032, 22.438], [4.697, 7.07, 20.325], [2.305, 5.96, 16.434], [8.88, -0.032, 24.021], [7.738, 5.216, 24.448], [0.411, 2.527, 14.401], [10.179, 1.716, 24.39], [4.928, 5.217, 24.396], [2.155, 6.965, 22.63], [6.291, 1.719, 22.921], [6.323, 6.931, 19.019], [0.75, 5.093, 20.756], [3.63, 6.964, 24.022], [3.627, 3.465, 24.021], [7.409, 9.061, 19.211], [10.124, 6.964, 22.43], [4.927, 8.715, 24.394], [1.324, 8.539, 13.173], [2.484, 5.215, 24.442], [2.463, 8.037, 15.87], [4.785, 2.173, 15.399], [8.883, 6.966, 24.022], [7.737, 8.722, 24.447], [8.38, 0.367, 19.682], [4.502, 3.526, 20.392], [3.716, 5.367, 20.158], [4.876, 6.966, 22.437], [10.179, 5.214, 24.387], [4.876, 3.466, 22.438], [2.156, 3.467, 22.625], [10.179, 8.711, 24.39], [9.176, 4.102, 14.655], [3.83, 8.907, 19.661], [9.14, 8.426, 19.878], [8.004, 3.473, 20.085], [6.472, 7.245, 16.698], [6.15, 5.276, 20.842], [7.405, 6.969, 22.637], [4.759, 0.182, 20.305], [5.61, 3.707, 16.41], [0.502, 1.61, 20.829], [2.73, 0.488, 17.468], [6.122, 1.822, 20.756], [6.09, 0.272, 18.77], [2.074, 4.92, 13.157], [1.496, 4.253, 14.918], [7.246, 2.475, 17.199], [3.606, 1.775, 20.144], [0.529, 5.506, 17.166], [7.196, 2.474, 13.179], [0.407, -0.054, 18.507], [4.693, 9.347, 14.307], [7.469, 6.054, 12.557], [1.038, 8.713, 20.79], [1.198, 1.525, 17.897], [8.896, 4.006, 11.859], [7.204, 5.111, 19.216], [6.736, 7.872, 14.894], [9.47, 2.446, 18.538], [3.778, 1.762, 13.859], [2.811, 5.386, 11.445], [9.358, 1.372, 14.228], [6.403, 4.531, 14.787], [2.974, 6.166, 14.32], [9.436, 4.132, 16.944], [0.375, 6.868, 19.584], [4.044, 4.938, 16.741], [7.765, 4.329, 13.427], [1.444, 3.073, 18.888], [7.43, 1.92, 18.999]]}, "notes_on_the_results": {"known_limit": "Where our DFT code holds a lanthanide's 4f shell in the core, it uses pslibrary's PAW files with an added f projector. That projector was set by agreement with VASP, so a repeat in VASP isn't wholly independent. "}, "run_times": ["melt and quench of 2 cells with the learned potential PET-MAD, 64 runs (170 atoms): 2,599 to 6,915 s each on 4 vCPUs (AMD EPYC, Intel Xeon).", "r²SCAN relaxation in our DFT code, 128 runs (170 atoms): 125 to 1,267 s each on 16 vCPUs (AMD EPYC, Intel Xeon).", "HSE06 single point in our DFT code, 4 runs (170 atoms): 543 to 1,200 s each on 16 vCPUs (AMD EPYC, Intel Xeon)."]}